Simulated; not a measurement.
{"formula": "K2MgH4", "space_group": "I4/mmm", "property": "point defect", "of": {"defect": "interstitial Mg"}, "method": {"name": "r²SCAN supercell at one k-point, searched from several starting structures in PBEsol, corrected for its size, and set against HSE06's band edges", "program": "VASP 6.6.1, with our DFT code for the band edges and the permittivity, and pydefect 0.10.1 for the correction"}, "notes": ["Charges from +2 to 0 were calculated, in a supercell of 63 atoms whose images lie 10.9 Å apart. There, at one mean-value k-point, away from Γ, VASP relaxed seven defect structures with PBEsol, and then, with r²SCAN, the best at each charge that the defect held. A relaxation stops, often at its first step in the second functional, once it is predicted to gain under 4 meV more in the first or 8 meV in the second, and that gain is counted. One that runs out of steps may have up to 50 meV left. The size correction (after Kumagai and Oba) uses a static permittivity of 6.4 to 7.6 by axis.", "The remaining notes are on the crystal's structure and ground state.", "The gap in r²SCAN is typically 20 to 30% too narrow, by our tests."], "caution": "Some of these results are doubtful; see the notes after them.", "structure": {"cell": {"a": 4.009, "c": 13.529}, "sites": [["K", "4e", 0, 0, 0.3558], ["Mg", "2a", 0, 0, 0], ["H", "4c", 0, 0.5, 0], ["H", "4e", 0, 0, 0.1479]], "relaxed_in": "r²SCAN", "starting_structure": "a measured one, of the deuterated compound, from the Crystallography Open Database"}, "values": {"host_band_gap_eV": 4.51, "stable_charges": [2, 1, 0], "further_charges_may_be_stable": true, "transition_levels": [{"charges": "+2/+1", "above_valence_band_eV": 2.86, "below_conduction_band_eV": 1.65}, {"charges": "+1/0", "above_valence_band_eV": 3.23, "below_conduction_band_eV": 1.28}], "formation_energy_with_fermi_level_at_valence_band_top_eV": {"+2": -2.42, "+1": 0.44, "0": 3.68}, "formation_energy_with_fermi_level_in_mid_gap_eV": 2.09, "growth_for_these_energies": {"chemical_potentials_from_elements_at_0_K_eV": {"Mg": 0.0}, "in_equilibrium_with": ["elemental K", "elemental Mg"]}, "unpaired_electrons": {"+2": 0, "+1": 1, "0": 0}, "capture_of_a_carrier": {"charge_before": 1, "captures": "hole", "zero_phonon_line_eV": 2.86, "relaxation_energy_eV": 1.5, "mean_phonon_energy_meV": null, "huang_rhys_factor": null, "classical_barrier_to_nonradiative_capture_eV": null, "emission_peak_if_radiative_eV": 1.36, "emission_width_at_300_K_eV": 0.84}}, "ground_state": {"method": "r²SCAN", "program": "our DFT code", "energy_above_hull_meV_per_atom": 0, "magnetic_order": "none"}, "notes_on_the_results": {"notes": ["Aligned by the mean electrostatic potential, HSE06's valence-band top lies 0.38 eV below r²SCAN's, and its conduction-band bottom 0.13 eV above r²SCAN's, whose gap is 4.00 eV with the supercell's settings. Unless it is said below, a deep level stays put while those edges move, so its depth changes by that edge's shift.", "At a charge of +2, it has 4 H at 1.87 Å. At a charge of +1, with one unpaired electron and 71% of the atoms' spin on one K and one Mg, it has 4 H at 1.91 to 2.29 Å, and one K atom has moved 2.0 Å away from it. At a charge of 0, it has 2 H at 1.98 to 2.11 Å, and one K atom has moved 2.0 Å away from it.", "By these energies the crystal can't form from H₂ at 1000 K and 1 bar (−0.71 eV for H), so the growth that needs the least of that gas is taken, whether or not it is the best.", "At a charge of +1 the defect can capture a hole from the valence-band top, which frees 2.86 eV. The atoms then rearrange, by 16.5 amu^½ Å in mass-weighted distance, and give 1.50 eV to phonons, so the emission peaks at 1.36 eV. Of that relaxation, 0.52 eV is the correction for the cell's size, mostly for the ions' polarisation beyond it. The motion and its forces are only those within the cell. An atom moves by 1.5 Å or more, so that distance is too long if a like site lies nearer. By the forces that set off that motion, the phonons' mean energy is 77 meV, and so the Huang–Rhys factor is 20. That makes the band 0.80 eV wide at half its height in the cold, and 0.84 eV at 300 K. The two states' parabolas cross 0.31 eV up, which is the classical barrier to capture without light. Any error in HSE06's gap passes into these energies. One pair of parabolas doesn't describe so long a move, so the phonons' energy, the Huang–Rhys factor and the barrier can't be trusted. The hole is taken from its band's edge, though by this method it first traps itself in this crystal, by 0.43 eV, which would lower the zero-phonon line by as much. In our tests in GaN, this method's emission peaks were 0.15 to 0.9 eV too low.", "No run was made at a negative charge, since the search stops where PBEsol shows no level of the defect's own for more electrons, so such a state isn't ruled out.", "With the Fermi level less than 1.21 eV above the valence-band top its energy is below zero, so it would form until it had pushed the Fermi level back.", "Only its likeliest places were calculated, so a lower one may have been missed. At a charge of +1 and 0 it has pushed one K so far that it may have taken that atom's site, and left that atom as the interstitial. The two may then cost less apart. Only the nearest neighbours are listed, so longer bonds may be left out. HSE06 often makes so wide a gap too narrow, by a few tenths of an eV or, in the widest, by over 2 eV, so levels may lie further from one edge or both than is given, and one just inside the true gap may be missed. The edges' error also passes into the formation energies of charged states, and of those with a shallow or localised carrier."], "on_the_method": {"known_error": "This sort of defect wasn't checked systematically, but donors' levels deeper than 0.1 eV were 0.4 eV from measured ones on average, and anion vacancies' 0.6 eV; formation energies were 0.5 eV off for Schottky and Frenkel pairs, nearly all in halides, and a like calculation of neutral oxygen vacancies was 0.8 eV off."}}, "run_times": {"this_property": ["Our DFT code, r²SCAN single point (7 atoms, 100 k-points): 4 s on 4 vCPUs (AMD EPYC).", "Our DFT code, HSE06 single point with band energies (7 atoms, 75 k-points, bands at 5 k-points): 17 s on 16 vCPUs (AMD EPYC).", "Our DFT code, r²SCAN single point with band energies (7 atoms, 147 k-points, bands at 4 k-points): 4 s on 4 vCPUs (AMD EPYC).", "Our DFT code, r²SCAN DFPT Γ-point phonons, permittivity and Born charges with their ground state (7 atoms, 100 k-points, further k-points of its own for the field's response): 17 s on 4 vCPUs (AMD EPYC).", "pydefect, finite-size charge corrections, 9 runs: 2 to 3 s each on 4 vCPUs (AMD EPYC), summing to 20 s.", "Its runs, timed or not, include those on the perfect crystal, and any on an element, but not those behind its hull of competing phases."]}}